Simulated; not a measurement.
{"formula": "Sc4FeCo3", "space_group": "I4/mmm", "property": "magnetic ground state among collinear orders", "method": {"name": "r²SCAN", "program": "dft", "known_error": "On metals of V to Ni other than oxides and halides in our tests, it told rightly whether a magnet has a net moment or is an antiferromagnet in 82 of 96, made strong magnets' net moments 14% too large on average, and gave moments to 13 of 22 that have no magnetic order. Its competing phases and elements may have used any of our builds. Put on one zero, their energies agreed within 0.13 meV per atom in nine of ten, but about one magnetic run in fifty ended in another state."}, "notes": ["The moments are spins alone, and a site's is that within a sphere whose radius is about 0.4 of its atom's shortest bond.", "A label such as Co1 counts that element's sites, in the structure's order.", "Moments that are too large can reverse the polarisation's sign, as they do in iron.", "r²SCAN puts the magnetic metals Cr, Fe and Co too low in energy beside many of their compounds, so one that has been made can seem unstable, most of all where that element is among its competing phases.", "In our tests r²SCAN made most magnetic metals' net moments too large, a few by over half. A weak moment can be several times too large, and even a large one may not be real."], "caution": "Some of these results are doubtful; see the notes after them.", "structure": {"cell": {"a": 4.463, "c": 12.663}, "sites": [["Sc", "8g", 0, 0.5, 0.1278], ["Fe", "2a", 0, 0, 0], ["Co", "2b", 0, 0, 0.5], ["Co", "4e", 0, 0, 0.2498]], "relaxed_in": "r²SCAN", "starting_structure": "a calculated one from the Alexandria database"}, "values": {"magnetic_order": "ferrimagnetic", "kind_of_order_is_decided_in_this_method": true, "net_moment_μB_per_formula_unit": 1.04, "magnetisation_T": 0.096, "site_moments_μB": {"Fe": 2.24, "Co1": 1.25, "Co2": -1.2}, "spin_polarisation_at_fermi_level_percent": -19, "list_of_orders": [{"order": "the ground state's order (spins opposed in none of the Co1–Fe pairs at 3.16 Å, none of the Co2–Co2 pairs at 3.16 Å and all of the Co2–Fe pairs at 3.16 Å)", "energy_meV_per_magnetic_atom": -15.6}, {"order": "parallel spins", "energy_meV_per_magnetic_atom": 0}, {"order": "parallel spins (2.7 μB on Fe)", "energy_meV_per_magnetic_atom": 12.9}, {"order": "Co opposed to Fe (spins opposed in all of the Co1–Fe pairs at 3.16 Å, none of the Co2–Co2 pairs at 3.16 Å and all of the Co2–Fe pairs at 3.16 Å)", "energy_meV_per_magnetic_atom": 39}]}, "ground_state": {"method": "r²SCAN", "program": "dft", "energy_above_hull_meV_per_atom": 78}, "notes_on_the_results": {"notes": ["By their coarse meshes of k-points, the list's energies can be several meV off.", "The polarisation is averaged over about 0.1 eV, and is negative since it favours the minority spin.", "Spins are opposed in all of the Co2–Fe pairs at 3.16 Å and in all of the Co1–Co2 pairs at 3.17 Å.", "This is the lowest state found from 22 collinear starts. The list's distances and energies, per Fe or Co atom, are from rougher runs with fewer k-points, on one structure close to the final one. With the two compared states relaxed and with the full k-points, this state lies 13.8 meV per Fe or Co atom below parallel spins. The list leaves out further states, from +39 up."]}}